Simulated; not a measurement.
{"formula": "TlSbBr6", "space_group": "C2/c", "property": "electric field gradients and quadrupole couplings", "method": {"name": "r²SCAN+rVV10", "program": "dft", "known_error": "In our tests on 74 crystals, 83 quadrupole couplings of various elements lay typically 10% from the measured ones, and within 25% four times in five, though small ones can be far off."}, "notes": ["The gradients are for atoms at rest. Vzz is the tensor's principal value of largest size. A coupling is the size of eQVzz/h, for the isotope's tabulated quadrupole moment Q (Stone, IAEA, INDC(NDS)-0833, 2021). A site's number counts its element's sites in the structure's order.", "Spin–orbit coupling is left out, which can move the gradients at and beside Tl and Sb. In our tests it moved some heavy elements' by next to nothing, and Bi's in Bi₂Se₃ by over half.", "We haven't compared a gradient at Tl with measurement, so the known error doesn't cover it.", "The remaining notes are on the crystal's structure and ground state.", "Without spin–orbit coupling, the gap in r²SCAN+rVV10 of a halide of Tl or Pb is typically about 10% too narrow."], "structure": {"cell": {"a": 10.174, "b": 9.542, "c": 11.016, "beta": 91.1}, "sites": [["Tl", "4e", 0, 0.5306, 0.25], ["Sb", "4c", 0.25, 0.25, 0], ["Br", "8f", 0.0095, 0.191, 0.9454], ["Br", "8f", 0.195, 0.4851, 0.5025], ["Br", "8f", 0.1988, 0.2286, 0.2284]], "relaxed_in": "r²SCAN+rVV10", "starting_structure": "a guess, made by putting other elements into another crystal's structure, and relaxing or resizing it with learned potentials"}, "values": {"sites": {"Tl": {"Vzz_1e21_V_per_m2": -3.41, "asymmetry": 0.24}, "Sb": {"Vzz_1e21_V_per_m2": -2.08, "asymmetry": 0.67, "isotope": "121Sb", "quadrupole_coupling_size_MHz": 27.3, "highest_NQR_line_MHz": 7.64}, "Br1": {"Vzz_1e21_V_per_m2": 54.6, "asymmetry": 0.07, "Vzz_axis": "towards a neighbouring Sb", "isotope": "79Br", "quadrupole_coupling_size_MHz": 408, "highest_NQR_line_MHz": 204}, "Br2": {"Vzz_1e21_V_per_m2": 49.4, "asymmetry": 0.08, "Vzz_axis": "towards a neighbouring Sb", "isotope": "79Br", "quadrupole_coupling_size_MHz": 368, "highest_NQR_line_MHz": 184}, "Br3": {"Vzz_1e21_V_per_m2": 51.8, "asymmetry": 0.19, "Vzz_axis": "towards a neighbouring Sb", "isotope": "79Br", "quadrupole_coupling_size_MHz": 387, "highest_NQR_line_MHz": 194}}}, "ground_state": {"method": "r²SCAN+rVV10", "program": "dft", "energy_above_hull_meV_per_atom": 8, "magnetic_order": "none"}, "notes_on_the_results": {"notes": ["By Löwdin's projections, Br1's p orbital along the axis of Vzz holds 1.43 electrons, and the two across it 1.92 each on average; Br2's p orbital along the axis of Vzz holds 1.46 electrons, and the two across it 1.90 each on average; Br3's p orbital along the axis of Vzz holds 1.45 electrons, and the two across it 1.91 each on average. These counts move charge from anions to cations, so they compare only between sites with like neighbours, and to about 0.03 electron. In our tests such counts followed large changes of a gradient, but not always those of about 10%."]}, "run_times": {"this_property": ["r²SCAN+rVV10 single point with electric field gradients (16 atoms, 72 k-points): 16 s on 16 vCPUs (Intel Xeon).", "r²SCAN+rVV10 single point (16 atoms, 72 k-points): 24 s on 16 vCPUs (Intel Xeon).", "Together these used 11 vCPU-minutes."]}}